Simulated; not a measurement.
{"formula": "Ba4CuAu", "space_group": "P2_1/c", "property": "Mössbauer parameters", "of": {"nucleus": "197Au"}, "method": {"name": "r²SCAN", "program": "dft", "known_error": "Those of linear gold(I) were 11 to 38% too small, and those of square-planar gold(III) up to 1.9 mm/s off, most of all where the measured one is near zero."}, "notes": ["Spin–orbit coupling is left out, which can move the gradients at and beside Au. In our tests it moved some heavy elements' by next to nothing, and Bi's in Bi₂Se₃ by over half.", "The line was fitted to shifts from −1.47 to +2.45 mm/s, so one outside that range may be further off."], "structure": {"cell": {"a": 9.216, "b": 7.71, "c": 9.219, "beta": 116.99}, "sites": [["Ba", "4e", 0.1547, 0.2158, 0.3418], ["Ba", "4e", 0.3419, 0.7126, 0.6544], ["Cu", "2a", 0, 0, 0], ["Au", "2d", 0.5, 0, 0.5]], "relaxed_in": "r²SCAN", "starting_structure": "a calculated one from the Alexandria database"}, "values": {"sites": {"Au": {"isomer_shift_mm_per_s": null, "quadrupole_splitting_mm_per_s": -0.5, "Vzz_1e21_V_per_m2": -4.61, "asymmetry": 0.44, "Vzz_axis": "towards a neighbouring Ba"}}}, "ground_state": {"method": "r²SCAN", "program": "dft", "energy_above_hull_meV_per_atom": 52, "magnetic_order": "none"}, "notes_on_the_results": {"notes": ["The parameters are for atoms at rest. Velocities are for the γ ray of 77.3 keV. The splitting has the sign of eQVzz, for the ground level's tabulated quadrupole moment Q of +547 mb (Stone, IAEA, INDC(NDS)-0833, 2021).", "At Au the isomer shift comes out as +8.65 mm/s.", "By Löwdin's projections in the DFT code, Au's d orbitals hold 9.69 electrons, and dxy + dx²−y² − (dxz + dyz)/2 − dz² is 0.00, with z along the axis of Vzz. These counts move charge from anions to cations, so they compare only between sites with like neighbours, and to about 0.03 electron. A positive imbalance makes Vzz more positive, but uneven p orbitals, which aren't counted, often outweigh it.", "The isomer shift is against a source in Pt, from the density at the nucleus by a straight line that is fitted to the measured shifts of 12 sites. It misses those by nearly a fifth of their range, so the shift isn't given as a value."]}, "run_times": {"this_property": ["r²SCAN single point with electric field gradients (12 atoms, 320 k-points): 3.0 min on 4 vCPUs (Intel Xeon).", "r²SCAN single point with electric field gradients on a coarser k-mesh as a check (12 atoms, 160 k-points): 37 s on 4 vCPUs (Intel Xeon).", "r²SCAN single point (12 atoms, 160 k-points): 30 s on 16 vCPUs (AMD EPYC).", "Together these used 22 vCPU-minutes."]}}